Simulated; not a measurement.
{"formula": "Sr2Pt2In", "space_group": "C2/c", "property": "surface energy and work function", "of": {"face": "(1 1 -1)", "termination": "In, with Sr at 0.11 Å beneath it as cut"}, "method": {"name": "r²SCAN on a slab", "program": "dft", "known_error": "In our r²SCAN tests, work functions were 0.2 eV too low on average and up to 0.7 (37 faces of 16 crystals), and five elements' mean surface energies within 21% of measurement; compounds' are untested."}, "notes": ["The surface stress is rough: in our test on one face of a metal, it went from 0.8 to 1.9 N/m with the mesh and the thickness.", "The cut breaks 14.6 Sr–In (3.55 to 3.62 Å), 11.0 Sr–Pt (3.21 to 3.26 Å), 9.1 Sr–Sr (3.80 to 3.86 Å), 3.7 Pt–In (2.76 Å) and 1.8 Pt–Pt (3.29 Å) bonds per nm², for the two new faces together.", "The slab is bare and stoichiometric. A learned potential (PET-OMat) chose its cut and starting positions, from which r²SCAN relaxed it. A reconstruction may have been missed, and no other thickness was tried.", "The values leave out spin–orbit coupling."], "values": {"surface_energy_J_per_m2": 0.78, "work_function_eV": 2.95, "tensile_surface_stress_averaged_over_directions_N_per_m": 0.9, "outer_atoms_move_out_from_slab_middle_A": {"In": -0.1}}, "structure": {"cell": {"a": 10.353, "b": 6.016, "c": 8.31, "beta": 103.2}, "sites": [["Sr", "8f", 0.1478, 0.1429, 0.1469], ["Pt", "8f", 0.1376, 0.3615, 0.502], ["In", "4e", 0, 0.6327, 0.25]], "relaxed_in": "r²SCAN", "starting_structure": "a measured one from the Crystallography Open Database", "slab": {"atoms": 30, "thickness_A": 13.8, "surface_cell": {"a": 5.99, "b": 9.23, "gamma": 81.8}}}, "ground_state": {"method": "r²SCAN", "program": "dft", "energy_above_hull_meV_per_atom": 0, "magnetic_order": "none"}, "run_times": {"this_property": ["The learned potential PET-OMat, first guess at the structure, which DFT may not use (10 atoms): 8 s on 4 vCPUs (Intel Xeon).", "The learned potential PET-OMat, screening and relaxations of candidate slabs, 3 runs (at most 112 atoms): from 31 s (1 face) to 2.7 min (15 faces) on 16 vCPUs, summing to 4.0 min.", "r²SCAN relaxation in a fixed cell, 6 runs (cell with vacuum): from 44 s (30 atoms, 28 k-points, 4 steps) to 2.5 min (30 atoms, 35 k-points, 6 steps) on 16 vCPUs (AMD EPYC), summing to 9.1 min.", "r²SCAN single point, 11 runs: from 22 s (10 atoms, 900 k-points) to 2.6 min (40 atoms, 60 k-points, cell with vacuum) on 16 vCPUs, summing to 16 min.", "Together these used 7.7 vCPU-hours.", "These runs were for 6 cuts of its faces together."]}}